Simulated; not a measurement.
{"material": "amorphous Si₆₂C₃₈ at 2.430 g/cm³", "family": "covalent amorphous films", "design": {"base": "C", "second": "Si", "second_percent": 62, "third": null, "third_percent": 0, "fourth": null, "fourth_percent": 0, "packing": 97}, "nominal_atomic_percent": {"C": 38.0, "Si": 62.0}, "method": "One cell of this glass, which learned potentials quenched from the melt and DFT then relaxed. One cell's values scatter about the glass's. Springs hindered gas molecules from forming while it was hot, and where there is Si they also hinder any O from bonding to C or H. The density is an input. So fast a quench leaves far more dangling bonds than a real film has, and the composition may really crystallise or unmix. VASP then calculated the cells in r²SCAN+rVV10 at one k-point, without spin. A cell counts as relaxed if no force is over 0.15 eV/Å. A learned potential proposes how the ions follow a strain or a field, and directions in which it slides are pinned. That can leave one cell's modulus a fifth too high. The moduli are Voigt's averages, an upper bound. Neighbours are counted within 0.4 Å of the sum of their covalent radii but not across four-membered rings, and their means are over the atoms other than hydrogen. The mean bond length averages each kind of bond's median, and leaves out bonds to hydrogen. The formation energy is from the elements' crystals and molecules, whose runs had their own cutoff and k-meshes, with no correction. The electrons' responses are plain r²SCAN's. The spectrum is of independent electrons on a finer mesh, with the empty bands raised by HSE06's shift. The index is at 633 nm, from ε∞ in a finite field, with that spectrum's dispersion. A defect's absorption can pull a cell's index below √ε∞.", "check_against_measurements": {"summary": "Against measurements on deposited films, at their measured densities, this method's mean error, and its root-mean-square error in a change, were: Young's modulus 15% high and 31% (9 cases, and 4 with no value); index 31% high and 76% (10 cases, and 7 with no value); dielectric constant κ 4% low and 23% (13 cases, and 1 with no value). Over amorphous materials of all sorts, they were 1% high and 2% for 50 bond lengths, and 1% high and 13% for 53 coordination numbers. The index did no better than predicting no change. No formation energy or thermal conductivity was compared.", "properties": {"Young's modulus": {"bar": "missed, with an error in a change of 31%, against a bar of 22% and 143% for predicting no change", "least_change_taken_as_resolved": "37%"}, "dielectric constant κ": {"bar": "missed, with an error in a change of 23%, against a bar of 15% and 40% for predicting no change", "least_change_taken_as_resolved": "27%"}, "mean bond length": {"bar": "missed, with an error in a change of 2.7% among films, against a bar of 2% and 22% for predicting no change", "least_change_taken_as_resolved": "4%"}, "mean coordination number": {"bar": "missed, with an error in a change of 13% (15% among films), against a bar of 10% and 69% for predicting no change", "least_change_taken_as_resolved": "17%"}}, "failed": {"refractive index": "an error in a change of 76%, against a bar of 3.5% and 18% for predicting no change"}}, "atoms_in_the_cell": {"C": 38, "Si": 62}, "density_g_per_cm3": 2.43, "youngs_modulus_gpa": 162.094, "mean_coordination": 3.86, "mean_bond_length_angstrom": 2.037, "formation_energy_ev_per_atom": 0.266, "pressure_gpa": -5.881, "bulk_modulus_gpa": 78.501, "shear_modulus_gpa": 70.119, "hse06_gap_between_levels_at_gamma_ev": 0.46, "failures": ["It gave no response to a field. Its gap in r²SCAN is under 0.25 eV, which is too narrow for a finite field."], "structure_from_the_learned_potential": {"cubic_cell_side_angstrom": 11.452, "positions_angstrom": {"C": [[0.706, 4.548, 3.227], [3.17, 6.1, 7.326], [1.022, 9.437, 9.268], [4.897, 1.175, 4.628], [3.099, 4.709, 9.904], [3.29, 3.904, 5.083], [2.689, 2.603, 0.667], [3.426, 1.466, 9.482], [9.952, 3.18, 7.676], [7.225, 3.614, 9.009], [9.92, 7.938, 10.999], [6.702, 3.105, 2.997], [9.312, 2.245, 10.404], [0.281, 0.901, 8.638], [0.735, 6.407, 9.127], [0.657, 2.328, 5.262], [0.21, 3.437, 10.474], [9.702, 0.566, 6.082], [1.574, 3.618, 7.797], [9.823, 7.941, 7.981], [9.486, 3.04, 3.934], [1.163, 8.272, 6.55], [7.632, 0.187, 4.1], [11.402, 5.612, 6.13], [7.381, 2.702, 5.931], [5.737, 6.163, 9.129], [9.32, 5.42, 9.92], [4.639, 3.185, 7.382], [7.379, 1.088, 8.14], [3.342, 7.965, 9.976], [8.187, 1.169, 1.367], [1.418, 0.255, 11.401], [8.271, 5.557, 6.789], [5.324, 4.47, 0.481], [11.049, 1.93, 1.597], [2.868, 0.993, 6.854], [10.349, 10.924, 11.165], [9.351, 4.186, 1.399]], "Si": [[8.715, 4.526, 8.359], [3.269, 2.322, 2.42], [5.498, 2.942, 1.608], [1.941, 1.786, 8.252], [11.146, 11.366, 7.086], [10.725, 3.611, 2.579], [7.892, 8.672, 8.338], [1.815, 3.364, 4.055], [6.623, 6.658, 7.407], [3.986, 0.108, 8.188], [10.47, 1.622, 4.673], [1.455, 7.825, 10.245], [2.346, 10.268, 4.451], [9.676, 8.581, 4.745], [10.692, 2.347, 9.194], [0.669, 8.419, 4.744], [4.798, 10.929, 0.918], [8.184, 4.218, 5.247], [9.037, 9.606, 10.952], [8.457, 5.782, 1.893], [8.381, 10.75, 5.497], [6.855, 10.846, 7.512], [3.147, 0.912, 11.255], [1.306, 4.577, 9.44], [0.295, 10.493, 1.005], [10.125, 7.189, 2.851], [11.38, 9.128, 7.71], [0.233, 5.99, 4.211], [4.366, 6.928, 6.097], [5.926, 4.465, 10.027], [0.931, 2.162, 0.333], [9.719, 1.139, 0.348], [4.642, 8.325, 11.391], [0.42, 11.076, 9.997], [2.917, 9.461, 8.753], [10.384, 6.893, 9.448], [4.43, 5.318, 4.201], [4.384, 5.949, 1.516], [6.76, 4.894, 3.56], [3.164, 4.307, 6.9], [4.007, 0.225, 3.29], [6.412, 2.772, 7.525], [9.721, 6.776, 6.448], [10.975, 0.385, 2.737], [2.952, 8.931, 6.384], [1.26, 6.553, 7.238], [4.175, 3.177, 9.227], [9.883, 3.969, 11.039], [1.458, 0.589, 5.745], [8.718, 1.839, 6.964], [6.544, 1.119, 0.405], [3.403, 4.291, 0.22], [6.617, 1.717, 4.416], [11.362, 8.067, 0.787], [0.078, 3.69, 6.628], [6.573, 7.588, 10.124], [8.379, 2.795, 2.356], [3.844, 6.298, 9.107], [7.589, 1.928, 9.793], [8.575, 11.387, 2.654], [8.468, 6.679, 11.152], [4.005, 2.141, 5.873]]}}, "structure_relaxed_by_dft": {"cubic_cell_side_angstrom": 11.452, "positions_angstrom": {"C": [[0.697, 4.549, 3.228], [3.151, 6.096, 7.304], [1.005, 9.43, 9.282], [4.922, 1.155, 4.631], [3.101, 4.699, 9.877], [3.281, 3.894, 5.051], [2.686, 2.623, 0.66], [3.449, 1.467, 9.471], [9.966, 3.179, 7.67], [7.231, 3.606, 8.993], [9.887, 7.926, 11.05], [6.702, 3.094, 2.996], [9.322, 2.259, 10.39], [0.287, 0.897, 8.636], [0.713, 6.408, 9.128], [0.658, 2.308, 5.264], [0.219, 3.441, 10.466], [9.714, 0.564, 6.068], [1.576, 3.616, 7.788], [9.788, 7.949, 7.993], [9.499, 3.072, 3.943], [1.151, 8.272, 6.556], [7.695, 0.169, 4.018], [11.413, 5.6, 6.132], [7.403, 2.671, 5.907], [5.725, 6.158, 9.1], [9.316, 5.427, 9.93], [4.651, 3.19, 7.361], [7.393, 1.081, 8.137], [3.329, 7.955, 9.981], [8.186, 1.201, 1.336], [1.438, 0.273, 11.409], [8.274, 5.527, 6.778], [5.32, 4.503, 0.465], [11.05, 1.953, 1.614], [2.87, 0.978, 6.855], [10.373, 10.972, 11.186], [9.343, 4.199, 1.391]], "Si": [[8.729, 4.513, 8.358], [3.256, 2.374, 2.406], [5.49, 2.996, 1.609], [1.938, 1.793, 8.253], [11.146, 11.364, 7.086], [10.71, 3.629, 2.555], [7.833, 8.57, 8.243], [1.773, 3.351, 4.09], [6.601, 6.612, 7.363], [3.96, 0.081, 8.209], [10.466, 1.631, 4.661], [1.433, 7.817, 10.235], [2.335, 10.269, 4.457], [9.658, 8.565, 4.764], [10.7, 2.352, 9.189], [0.641, 8.42, 4.748], [4.821, 10.994, 0.923], [8.196, 4.206, 5.236], [9.184, 9.604, 0.085], [8.409, 5.783, 1.906], [8.396, 10.75, 5.46], [6.916, 10.814, 7.505], [3.162, 0.94, 11.251], [1.309, 4.58, 9.431], [0.337, 10.524, 1.022], [10.058, 7.19, 2.873], [11.363, 9.121, 7.734], [0.234, 6.014, 4.215], [4.357, 6.929, 6.068], [5.934, 4.467, 10.015], [0.923, 2.169, 0.328], [9.738, 1.191, 0.348], [4.631, 8.302, 11.4], [0.428, 11.08, 10.001], [2.904, 9.451, 8.761], [10.361, 6.911, 9.467], [4.423, 5.342, 4.159], [4.367, 5.961, 1.492], [6.758, 4.892, 3.583], [3.169, 4.301, 6.894], [4.013, 0.225, 3.291], [6.424, 2.765, 7.498], [9.715, 6.754, 6.46], [10.936, 0.397, 2.732], [2.948, 8.921, 6.389], [1.252, 6.548, 7.245], [4.191, 3.185, 9.217], [9.887, 3.979, 11.03], [1.451, 0.571, 5.746], [8.733, 1.832, 6.961], [6.546, 1.178, 0.391], [3.389, 4.329, 0.205], [6.669, 1.701, 4.383], [11.373, 8.037, 0.846], [0.083, 3.68, 6.631], [6.576, 7.567, 10.113], [8.385, 2.798, 2.356], [3.832, 6.287, 9.085], [7.607, 1.934, 9.773], [8.553, 11.288, 2.505], [8.43, 6.655, 11.175], [4.01, 2.129, 5.886]]}}, "run_times": ["melt and quenches on learned NEPs in LAMMPS, and an anneal on PET-MAD-S 1.6, 6 runs (100 atoms): 4,095 to 4,164 s each on 4 vCPUs (AMD EPYC).", "r²SCAN+rVV10 relaxation in VASP, 6 runs (100 atoms): 285 to 917 s each on 16 vCPUs (AMD EPYC, Intel Xeon).", "r²SCAN response to a field in VASP, with no result, 3 runs: 55 to 70 s each on 16 vCPUs (AMD EPYC, Intel Xeon).", "r²SCAN+rVV10 elastic constants in VASP, 6 runs (100 atoms): 665 to 1,048 s each on 16 vCPUs (AMD EPYC, Intel Xeon).", "HSE06 levels in VASP, 4 runs (100 atoms): 97 to 497 s each on 16 vCPUs (AMD EPYC, Intel Xeon).", "r²SCAN optical spectrum in VASP, 4 runs (100 atoms): 431 to 607 s each on 16 vCPUs (AMD EPYC, Intel Xeon).", "r²SCAN response to a field in VASP (100 atoms): 1,439 s on 16 vCPUs (AMD EPYC).", "a step, with no result: 12,551 s on 16 vCPUs (AMD EPYC)."]}